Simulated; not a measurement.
{"formula": "Nd2MoTe4O14", "space_group": "P-1", "property": "effective masses", "method": {"name": "r²SCAN without spin–orbit coupling or phonons, as the bare bands' conductivity masses, averaged over each edge's carriers at 300 K", "program": "Our DFT code and BoltzTraP2 26.3.1", "known_error": "We have no test with 4f electrons in the core, and in our tests against HSE06 with spin–orbit coupling, r²SCAN's mean masses were 8% off for the electrons of 12 semiconductors and 13% off for the holes of nine, which were mostly too light."}, "notes": ["A carrier's mass is the harmonic mean over directions.", "The distance to the next band is the least at one k-point, among the states within 0.1 eV of the edge.", "Real 4f levels, which are left out, can lie within the gap, and then take the place of a band edge.", "Coordinates of k are in the reciprocal axes of the conventional cell.", "The remaining notes are on the crystal's structure and ground state.", "Nd is calculated as trivalent, with its 4f electrons held in the core, so their moment and levels are left out. Its PAW file is pslibrary's, regenerated with an added f projector that was set by agreement with VASP.", "The gap in r²SCAN is usually too narrow, but the 4f levels that are left out, above all Pr's and Tb's, can really lie inside a wide gap, and make the real one narrower still.", "The ground state's values with spin–orbit coupling are our DFT code's without it, plus the changes that VASP finds in r²SCAN, since our DFT code can't add it with our PAW files that hold 4f electrons in the core."], "values": {"electron_mass_mₑ": 2.2, "electron_masses_by_direction_mₑ": {"at 9° from the normal to the bc plane": 1.2, "at 20° from [1−11]": 2.3, "at 22° from [011]": 8.0}, "electron_density_of_states_mass_mₑ": 2.2, "effective_density_of_conduction_states_at_300_K_per_cm3": 8.4e+19, "conduction_bottom_at": "Γ", "distance_to_the_next_conduction_band_eV": 0.2, "hole_mass_mₑ": 2.8, "hole_masses_by_direction_mₑ": {"along a": 1.1, "at 19° from the normal to the ac plane": 11, "at 20° from the normal to the ab plane": 17}, "hole_density_of_states_mass_mₑ": 3.7, "effective_density_of_valence_states_at_300_K_per_cm3": 1.8e+20, "valence_top_at": "zone-boundary point k = (0.5, 0.5, 0)", "distance_to_the_next_valence_band_eV": 0.03}, "structure": {"cell": {"a": 6.976, "b": 10.011, "c": 10.171, "alpha": 89.97, "beta": 72.74, "gamma": 86.74}, "sites": [["Nd", "2i", 0.1468, 0.1906, 0.4143], ["Nd", "2i", 0.2823, 0.9626, 0.713], ["Mo", "2i", 0.022, 0.4651, 0.7308], ["Te", "2i", 0.1365, 0.2283, 0.0405], ["Te", "2i", 0.2392, 0.8917, 0.2183], ["Te", "2i", 0.4254, 0.6675, 0.8707], ["Te", "2i", 0.44, 0.7083, 0.456], ["O", "2i", -0.0009, 0.9167, 0.3649], ["O", "2i", 0.0826, 0.1071, 0.1888], ["O", "2i", 0.0956, 0.3793, 0.5697], ["O", "2i", 0.1074, 0.6383, 0.1385], ["O", "2i", 0.1323, 0.386, 0.2702], ["O", "2i", 0.1903, 0.1079, 0.8966], ["O", "2i", 0.2039, 0.7931, 0.5679], ["O", "2i", 0.2101, 0.7961, 0.9033], ["O", "2i", 0.2433, 0.51, 0.7654], ["O", "2i", 0.365, 0.7342, 0.2897], ["O", "2i", 0.378, 0.0069, 0.2962], ["O", "2i", 0.4018, 0.1462, 0.5488], ["O", "2i", 0.4279, 0.2171, 0.0433], ["O", "2i", 0.4808, 0.2697, 0.3101]], "relaxed_in": "r²SCAN", "starting_structure": "a measured one from the Crystallography Open Database"}, "ground_state": {"method": "r²SCAN", "program": "our DFT code", "energy_above_hull_meV_per_atom": 5, "magnetic_order_without_4f_moments": "none"}, "run_times": {"this_property": ["Our DFT code, r²SCAN single point with band energies, 5 runs (42 atoms, 18 k-points): from 64 s (bands at 291 k-points) to 2.4 min (bands at 320 k-points) on 16 vCPUs, summing to 9.2 min.", "BoltzTraP2, band interpolation and Boltzmann transport (42 atoms, 9 bands, 559 irreducible k-points): 5 s on 4 vCPUs (AMD EPYC).", "Together these used 2.5 vCPU-hours."]}}